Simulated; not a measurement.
{"formula": "La3Cu2Si4", "space_group": "C2/m", "property": "relaxed structure and formation energy", "method": {"name": "r²SCAN", "program": "dft", "known_error": "On alloys and other crystals with few anions or none in our tests, it missed measured formation enthalpies by 0.05 eV per atom and volumes by 1.5% on average. Its competing phases and elements may have used any of our builds. Put on one zero, their energies agreed within 0.13 meV per atom in nine of ten, but about one magnetic run in fifty ended in another state."}, "notes": ["A learned potential took the relaxation's first steps, and DFT finished it. No distortion of lower symmetry was looked for, except any that an order of spins or orbitals brings, so the crystal may be unstable against one.", "The hull is built from a list of measured and predicted phases of these elements, in the same method. Most of those were relaxed by a learned potential and then loosely by DFT, which in a few left the potential's cell as it was.", "In our tests the cohesive energies of 22 transition metals missed by 0.4 eV per atom on average, and a compound carries its elements' errors in proportion.", "The states at the Fermi level are averaged over about 0.1 eV.", "A label such as La1 counts that element's sites, in the structure's order.", "The formation energy is relative to double hcp La, fcc Cu and diamond Si."], "structure": {"cell": {"a": 11.487, "b": 4.119, "c": 8.518, "beta": 111.18}, "sites": [["La", "2a", 0, 0, 0], ["La", "4i", 0.3915, 0, 0.326], ["Cu", "4i", 0.3183, 0, 0.6855], ["Si", "4i", 0.1348, 0, 0.4089], ["Si", "4i", 0.2733, 0, 0.9388]], "relaxed_in": "r²SCAN", "before_relaxation": {"source": "a calculated one from the Alexandria database", "space_group": "C2/m", "cell": {"a": 11.446, "b": 4.135, "c": 8.528, "beta": 111.3}, "sites": [["La", "2a", 0, 0, 0], ["La", "4i", 0.3914, 0, 0.3258], ["Cu", "4i", 0.3197, 0, 0.6854], ["Si", "4i", 0.1318, 0, 0.4095], ["Si", "4i", 0.2736, 0, 0.9387]]}}, "values": {"formation_energy_eV_per_atom": -0.661, "energy_above_hull_meV_per_atom": 112, "cohesive_energy_eV_per_atom": 4.91, "band_gap_eV": 0.0, "states_at_fermi_level_per_eV_per_atom": 0.41, "unenhanced_sommerfeld_coefficient_mJ_per_K2_per_mol_of_atoms": 0.97, "density_g_per_cm3": 5.8, "volume_Å3_per_atom": 20.88, "magnetic_order": "none", "dimensions_of_bonding": 3, "is_polar": false, "nearest_neighbours_Å": {"Cu–Si": 2.34, "La–Si": 3.08}, "neighbours": {"La1": "8 Si (4 at 3.21, 2 at 3.26 and 2 at 3.36 Å), 4 Cu at 3.43 Å and 6 La (4 at 4.00 and 2 at 4.12 Å)", "La2": "8 Si at 3.08 to 3.34 Å, 5 La (1 at 3.11, 2 at 4.00 and 2 at 4.12 Å) and 4 Cu (2 at 3.14, 1 at 3.37 and 1 at 3.46 Å)", "Cu": "4 Si (2 at 2.34, 1 at 2.39 and 1 at 2.53 Å) and 6 La at 3.14 to 3.46 Å", "Si1": "3 Cu (2 at 2.34 and 1 at 2.53 Å), 6 La at 3.15 to 3.34 Å and 2 Si at 3.27 Å", "Si2": "1 Cu at 2.39 Å, 2 Si at 2.45 Å and 6 La at 3.08 to 3.36 Å"}, "shortest_distances_of_other_pairs_Å": {"Cu–Cu": 3.62}, "lowest_mixture_of_other_formulas": [{"formula": "La2CuSi3", "space_group": "Fmmm", "share_of_atoms": 0.667, "formation_energy_eV_per_atom": -0.811, "structure_is_from": "Alexandria"}, {"formula": "LaCuSi", "space_group": "P6_3/mmc", "share_of_atoms": 0.333, "formation_energy_eV_per_atom": -0.669, "structure_is_from": "the Materials Project"}], "energy_above_that_mixture_meV_per_atom": 103}, "notes_on_the_results": {"notes": ["The crystal lies 112 meV per atom above another structure of this formula, one from Alexandria in space group C2/m too but with its atoms arranged differently. That structure has a formation energy of −0.773 eV per atom and 21.5 Å³ per atom, and is listed with 9 atoms in its primitive cell. On its own mesh of k-points, that structure's gap is zero in r²SCAN.", "No lower state came from starting with parallel or opposed spins."]}, "run_times": {"relaxation_and_ground_state": ["The learned potential PET-MAD, first guess at the structure, which DFT may not use (9 atoms): 17 s on 4 vCPUs (AMD EPYC).", "r²SCAN single point, 4 runs (9 atoms): from 13 s (60 k-points, spin-polarised) to 16 s (240 k-points, light settings) on 4 vCPUs (Intel Xeon), summing to 56 s.", "r²SCAN single point, 9 runs: from 8 s (9 atoms, 180 k-points, spin-polarised, light settings) to 21 s (18 atoms, 90 k-points, spin-polarised, light settings) on 16 vCPUs (Intel Xeon), summing to 2.0 min.", "r²SCAN relaxation (9 atoms, 240 k-points, 6 steps): 11 s on 16 vCPUs (Intel Xeon).", "r²SCAN single point with band energies (9 atoms, 240 k-points, bands at 314 k-points): 29 s on 16 vCPUs (Intel Xeon).", "Together these used 47 vCPU-minutes."]}}